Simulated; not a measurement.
{"formula": "PbZrO3", "space_group": "Pbam", "property": "a dopant's or impurity's charge states, levels and formation energy", "of": {"defect": "interstitial P"}, "series": ["Guests between the atoms in PbZrO3 (Pbam)", "P between the atoms in different crystals"], "results": {"r²SCAN": {"method": {"name": "r²SCAN supercell at one k-point, searched from several starting structures in PBEsol, corrected for its size, and set against HSE06's band edges, with the energies of the states that are stable or nearly so from a larger supercell of 160 atoms", "program": "VASP 6.6.1 for the supercells and the alignment of the band edges, and our DFT code for the host's permittivities, gap in HSE06 and competing phases, with our own scripts for the search, the relaxations and the size correction", "known_error": "As it's run here, against 10 measured levels of interstitials (all in Si or Ge), this method was 0.08 eV off on average, or 7% of the gap (18% at worst), where guessing mid-gap is 27% off. Any that it didn't find in the gap (2) count as at its edge. That passed our mark. The tests of the method as it's run here weren't blind: the calculation, and our rules for which values count, were refined after results on those cases had been seen, though nothing was fitted to them. Formation energies were checked only for 8 interstitial 3d metals in Si, and were 0.43 eV (16%) from measured ones on average, and mostly too low.", "formation_energies": "They are VASP's, all lowered by 0.08 eV, which is our DFT code's difference from it on single points at a charge of +5, each with its own elements. That is because VASP's PAW files here are lighter."}, "values": {"host_band_gap_in_HSE06_eV": 3.85, "stable_charges": [5, 3, -1, -3], "further_charges_may_be_stable": true, "transition_levels": [{"charges": "+5/+3", "above_valence_band_eV": 2.0, "below_conduction_band_eV": 1.85}, {"charges": "+3/-1", "above_valence_band_eV": 2.58, "below_conduction_band_eV": 1.27}, {"charges": "-1/-3", "above_valence_band_eV": 2.83, "below_conduction_band_eV": 1.03}], "formation_energy_with_fermi_level_at_valence_band_top_eV": {"+5": -4.95, "+4": -2.58, "+3": -0.94, "+2": 1.7, "+1": 4.24, "0": 7.09, "-1": 9.38, "-2": 13.15, "-3": 15.03}, "formation_energy_with_fermi_level_in_mid_gap_eV": 4.69, "growth_for_these_energies": {"favours_the_defect": "most", "chemical_potentials_from_elements_at_0_K_eV": {"P": -3.52}, "in_equilibrium_with": ["the phases into which the crystal would decompose, in its place", "elemental Pb", "solid PbO from the Materials Project", "solid Pb₈O₅(PO₄)₂ from the Materials Project"]}, "capture_of_a_carrier": {"charge_before": 4, "captures": "electron", "zero_phonon_line_eV": 2.22, "relaxation_energy_eV": 0.92, "mean_phonon_energy_meV": 64, "huang_rhys_factor": 14.4, "classical_barrier_to_nonradiative_capture_eV": 0.46, "emission_peak_if_radiative_eV": 1.3, "emission_width_at_300_K_eV": 0.62}}, "bader_charges": {"method": "Bader's partition of r²SCAN's density in our DFT code, on VASP's structures and spins, in units of e. They are usually much smaller than formal charges.", "by_the_cell's_charge": {"+5": {"guest": 3.85, "nearest_neighbours": [{"element": "O", "count": 4, "mean_charge": -1.55, "in_the_perfect_crystal": -1.35}]}, "+3": {"guest": 2.55, "nearest_neighbours": [{"element": "O", "count": 3, "mean_charge": -1.54, "in_the_perfect_crystal": -1.35}]}, "−1": {"guest": -0.21, "nearest_neighbours": [{"element": "O", "count": 1, "mean_charge": -1.4, "in_the_perfect_crystal": -1.35}]}, "−3": {"guest": -1.31, "nearest_neighbours": [{"element": "Pb", "count": 2, "mean_charge": 1.12, "in_the_perfect_crystal": 1.37}, {"element": "Zr", "count": 4, "mean_charge": 2.58, "in_the_perfect_crystal": 2.67}, {"element": "O", "count": 4, "mean_charge": -1.32, "in_the_perfect_crystal": -1.35}]}}}, "second_code": {"method": "Our DFT code repeated the stable states in r²SCAN as single points on VASP's structures and spins, with its own PAW files and its own energies of the elements. It then searched each for a lower electronic state, with the spin free and the atoms held. The structures, the band edges, any change in a larger supercell and any hydrogen-like estimate are taken from the first calculation, so those aren't checked.", "levels_above_valence_band": {"(+5/+3)": {"VASP_eV": 2.0, "dft_eV": 2.03, "difference_as_percent_of_the_gap": 0.9}, "(+3/−1)": {"VASP_eV": 2.58, "dft_eV": 2.58, "difference_as_percent_of_the_gap": 0.0}, "(−1/−3)": {"VASP_eV": 2.83, "dft_eV": 2.8, "difference_as_percent_of_the_gap": -0.6}}, "formation_energy_from_the_elements_in_mid_gap": {"VASP_eV": 1.25, "dft_eV": 1.17, "difference_as_percent": -6.4}, "search_by_charge": {"+5": "It found no state more than 0.05 eV lower.", "+3": "It found no state more than 0.05 eV lower.", "−1": "It found no state more than 0.05 eV lower.", "−3": "It found no state more than 0.05 eV lower."}}}, "HSE06": {"method": {"name": "HSE06 supercell at one k-point, with the atoms relaxed from where r²SCAN left them after a search in PBEsol, and corrected for its size, with r²SCAN's changes of energy in a larger supercell of 160 atoms", "program": "Our DFT code, after the semilocal runs in VASP 6.6.1, with our own scripts for the search, the relaxations and the size correction", "known_error": "As it's run here, against 9 measured levels of interstitials (all in Si or Ge), this method was 0.13 eV off on average, or 12% of the gap (28% at worst), where guessing mid-gap is 26% off. Any that it didn't find in the gap (2) count as at its edge. That missed our pass mark, since it lacked over a fifth of the levels. It gave no value for 1 more. The tests of the method as it's run here weren't blind: the calculation, and our rules for which values count, were refined after results on those cases had been seen, though nothing was fitted to them."}, "values": {"stable_charges": null, "transition_levels": null}}, "DD-RSH-CAM": {"method": {"name": "DD-RSH-CAM supercell at one k-point, with the atoms relaxed from where r²SCAN left them after a search in PBEsol, and corrected for its size, with r²SCAN's changes of energy in a larger supercell of 160 atoms", "program": "Our DFT code, after the semilocal runs in VASP 6.6.1, with our own scripts for the search, the relaxations and the size correction", "known_error": "As it's run here, against 9 measured levels of interstitials (all in Si or Ge), this method was 0.23 eV off on average, or 20% of the gap (54% at worst), and mostly too high, where guessing mid-gap is 26% off. Any that it didn't find in the gap (2) count as at its edge. That missed our pass mark, since it lacked over a fifth of the levels. It gave no value for 1 more. The tests of the method as it's run here weren't blind: the calculation, and our rules for which values count, were refined after results on those cases had been seen, though nothing was fitted to them."}, "values": {"stable_charges": null, "transition_levels": null}}}, "agreement": "This defect has settled charges or levels only in r²SCAN, so no other functional confirms them.", "formation_energy_from_the_elements_in_mid_gap": {"about": "The guest comes from its element at 0 K, and any atom that it replaces returns to its own, so no compound limits their chemical potentials. The Fermi level is in the middle of HSE06's gap, and each method has its own lowest charge there. The elements have r²SCAN's structures and magnetic orders in each method, but for weak moments and moves worth under 0.05 eV, and any change that r²SCAN found in a larger supercell is added in each. Unless it's noted otherwise, the r²SCAN and rev-vdW-DF2 values are VASP's, shifted by our DFT code's difference from it on single points in r²SCAN. The HSE06 value comes from the same code and supercells as its levels, with no dispersion forces. The rev-vdW-DF2 value comes from single points in VASP on r²SCAN's structures and spins, at each charge within 0.5 eV of the lowest in r²SCAN. HSE06's and rev-vdW-DF2's formation energies haven't been checked against measurements. The charge in mid-gap is +5 in r²SCAN, +3 in rev-vdW-DF2.", "r²SCAN": {"program": "VASP, shifted towards our DFT code", "charge": 5, "energy_eV": 1.17}, "HSE06": {"no_value": "It isn't settled in this method."}, "rev-vdW-DF2": {"program": "VASP, shifted towards our DFT code", "charge": 3, "energy_eV": 1.65}, "agreement": {"on_the_sign": "they agree", "spread_eV": 0.48, "spread_as_percent_of_the_mean_size": 34}}, "explaining_quantities": {"about": "These are for the first supercell, and the charges that came out stable, except those whose energy is only an estimate. Each functional relaxes from the last one's structure, and stops once it's predicted to gain under 8 meV more (16 in r²SCAN, after its first step), so distances may be a few hundredths of an Å off its own minimum, or still the last one's. One k-point can split bonds that should be equal, by as much as 6% for a soft centre in a narrow gap, and so a splitting of that size doesn't show a real distortion. A guest's move off its site may be false too. Orbitals are Kohn–Sham ones at the supercell's one k-point, which misses the band edges, and count from that functional's own valence-band top with no correction for the cell's charge, so they aren't transition levels. The nearest atoms needn't all be bonded.", "host_band_edges_on_r²SCAN's_structure_with_the_mean_potentials_aligned": {"r²SCAN": {"valence_band_top_eV": 0.0, "conduction_band_bottom_eV": 3.27}, "HSE06": {"valence_band_top_eV": -0.44, "conduction_band_bottom_eV": 3.41}}, "host_static_permittivity_in_r²SCAN_principal_values": [45.6, 101.4, 156.6], "r²SCAN": {"moments_and_shares": "within VASP's atomic spheres", "by_charge": {"+5": {"nearest_atoms_Å": {"O": [1.53, 1.53, 1.55, 1.56]}, "largest_move_of_a_host_atom_Å": 1.13, "the_cell's_moment_μB": 0, "highest_filled_orbital": {"eV": -0.16, "percent_on_the_guest": 0}, "lowest_empty_orbital": {"eV": 3.59, "percent_on_the_guest": 1}}, "+3": {"nearest_atoms_Å": {"O": [1.58, 1.58, 1.61], "Pb": [2.58]}, "largest_move_of_a_host_atom_Å": 0.89, "the_cell's_moment_μB": 0, "highest_filled_orbital": {"eV": 0.85, "percent_on_the_guest": 15}, "lowest_empty_orbital": {"eV": 3.72, "percent_on_the_guest": 0}}, "-1": {"nearest_atoms_Å": {"O": [1.77, 2.53], "Zr": [2.62, 2.62]}, "largest_move_of_a_host_atom_Å": 0.52, "the_cell's_moment_μB": 0, "highest_filled_orbital": {"eV": 1.53, "percent_on_the_guest": 24}, "lowest_empty_orbital": {"eV": 3.79, "percent_on_the_guest": 2}}, "-3": {"nearest_atoms_Å": {"Pb": [2.54, 2.54], "Zr": [2.78, 2.78, 2.78, 2.78], "O": [2.81, 2.81, 2.85, 2.85]}, "largest_move_of_a_host_atom_Å": 1.21, "the_cell's_moment_μB": 0, "highest_filled_orbital": {"eV": 1.08, "percent_on_the_guest": 22}, "lowest_empty_orbital": {"eV": 3.85, "percent_on_the_guest": 0}}}}, "DD-RSH-CAM": {"moments_and_shares": "Hirshfeld's and Voronoi's, in our DFT code", "by_charge": {"+5": {"is_settled": false, "nearest_atoms_Å": {"O": [1.51, 1.52, 1.53, 1.54]}, "largest_move_of_a_host_atom_Å": 1.17, "the_cell's_moment_μB": 0, "highest_filled_orbital": {"eV": -0.12, "percent_on_the_guest": 0}, "lowest_empty_orbital": {"eV": 4.76, "percent_on_the_guest": 1}}, "+3": {"is_settled": false, "nearest_atoms_Å": {"O": [1.56, 1.56, 1.58], "Pb": [2.56]}, "largest_move_of_a_host_atom_Å": 1.04, "the_cell's_moment_μB": 0, "highest_filled_orbital": {"eV": 1.03, "percent_on_the_guest": 20}, "lowest_empty_orbital": {"eV": 4.9, "percent_on_the_guest": 1}}, "+2": {"is_settled": false, "nearest_atoms_Å": {"O": [1.58, 1.59, 2.63, 2.68]}, "largest_move_of_a_host_atom_Å": 0.82, "the_cell's_moment_μB": 1, "moment_on_the_guest_μB": 0.34, "highest_filled_orbital": {"eV": 2.22, "percent_on_the_guest": 33}, "lowest_empty_orbital": {"eV": 3.94, "percent_on_the_guest": 29}}, "+1": {"is_settled": false, "nearest_atoms_Å": {"O": [1.61, 1.62, 2.6, 2.65]}, "largest_move_of_a_host_atom_Å": 0.81, "the_cell's_moment_μB": 0, "highest_filled_orbital": {"eV": 2.3, "percent_on_the_guest": 31}, "lowest_empty_orbital": {"eV": 4.82, "percent_on_the_guest": 3}}, "-3": {"is_settled": false, "nearest_atoms_Å": {"Pb": [2.55, 2.57], "Zr": [2.78, 2.78, 2.79, 2.79], "O": [2.79, 2.8, 2.81, 2.81]}, "largest_move_of_a_host_atom_Å": 1.05, "the_cell's_moment_μB": 0, "highest_filled_orbital": {"eV": 1.48, "percent_on_the_guest": 31}, "lowest_empty_orbital": {"eV": 5.0, "percent_on_the_guest": 1}}}}}, "structure": {"host": {"relaxed_in": "r²SCAN", "relaxed_by": "our DFT code", "cell": {"a": 5.916, "b": 11.826, "c": 8.22}, "sites": [["Pb", "4g", 0.2027, 0.1301, 0], ["Pb", "4h", 0.1936, 0.1242, 0.5], ["Zr", "8i", 0.2397, 0.3762, 0.2504], ["O", "4e", 0, 0, 0.2963], ["O", "4f", 0, 0.5, 0.2687], ["O", "4g", 0.1987, 0.9032, 0], ["O", "4h", 0.2235, 0.8446, 0.5], ["O", "8i", 0.0328, 0.2382, 0.2205]], "starting_structure": "a measured one from the Crystallography Open Database"}, "defect_in_r²SCAN": {"supercell_vectors_Å": [[-5.916, 0.0, 8.22], [5.916, 0.0, 8.22], [0.0, 11.826, 0.0]], "the_16_nearest_atoms_from_the_guest_by_charge_Å": {"+5": [["O", -1.05, 0.18, -1.09], ["O", -0.35, 0.59, 1.37], ["O", 0.25, -1.5, 0.29], ["O", 1.33, 0.33, -0.74], ["Zr", 0.85, -1.45, -2.04], ["Zr", 0.88, -1.17, 2.5], ["Pb", 1.34, 2.56, 0.36], ["Pb", -2.67, -1.44, 0.33], ["O", 2.36, 0.27, 2.42], ["O", -2.5, 2.34, 0.29], ["Zr", -2.19, 2.03, -1.74], ["O", -0.61, -2.69, -2.17], ["O", -0.78, -2.42, 2.75], ["Zr", -2.16, 2.0, 2.36], ["O", -0.53, 3.26, -1.82], ["O", 0.79, -0.58, -3.78]], "+3": [["O", 0.23, 0.77, -1.35], ["O", 0.23, 0.78, 1.35], ["O", 1.29, -0.96, 0.0], ["Pb", -2.21, -1.33, 0.01], ["O", -1.62, 2.39, 0.0], ["Zr", 1.61, -1.03, -2.19], ["Zr", 1.61, -1.03, 2.19], ["O", -0.24, -2.17, 2.13], ["O", -0.24, -2.17, -2.13], ["Pb", 1.97, 2.4, 0.0], ["Zr", -1.63, 2.1, -2.0], ["Zr", -1.63, 2.1, 2.0], ["O", -2.78, 0.33, -1.98], ["O", -2.78, 0.33, 1.98], ["O", 3.08, 0.38, 2.03], ["O", 3.09, 0.38, -2.02]], "-1": [["O", 0.0, 0.0, 1.77], ["O", -0.01, 0.01, -2.53], ["Zr", 1.55, 1.54, 1.44], ["Zr", -1.57, -1.52, 1.44], ["Pb", 2.0, -1.71, -0.53], ["Pb", -2.01, 1.72, -0.54], ["O", 2.01, 2.17, -0.56], ["O", -2.04, -2.16, -0.56], ["O", 2.99, -0.01, 1.17], ["O", -3.0, 0.03, 1.17], ["Zr", 1.47, 1.47, -2.48], ["Zr", -1.49, -1.46, -2.48], ["O", 0.19, 3.08, 1.71], ["O", -0.24, -3.1, 1.68], ["O", 2.97, -0.02, -2.21], ["O", -2.99, 0.03, -2.2]], "-3": [["Pb", -1.69, -1.9, -0.01], ["Pb", 1.69, 1.9, 0.0], ["Zr", -1.41, 1.4, 1.95], ["Zr", -1.41, 1.4, -1.95], ["Zr", 1.41, -1.39, 1.95], ["Zr", 1.42, -1.4, -1.95], ["O", 0.0, 0.0, -2.81], ["O", 0.0, 0.0, 2.81], ["O", -2.13, 1.89, 0.0], ["O", 2.13, -1.89, 0.0], ["O", 0.2, 2.83, 1.73], ["O", -0.2, -2.83, -1.74], ["O", -0.2, -2.84, 1.73], ["O", 0.2, 2.84, -1.74], ["O", -2.92, -0.03, -2.21], ["O", 2.92, 0.02, 2.21]]}}}, "notes": {"on all the methods": ["The perfect crystal gains by a distortion that a defect or a carrier set off in another calculation, so it is probably unstable at 0 K. These numbers count from the undistorted form, and a state whose cell has taken up that distortion comes out too low.", "Charges from +5 to −3 were calculated, in a supercell of 80 atoms whose images lie 10.1 Å apart. There, at one mean-value k-point, away from Γ, VASP relaxed 229 defect structures with PBEsol, and then, with r²SCAN, the best at each charge that the defect held. A relaxation stops, often at its first step in the second functional, once it is predicted to gain under 4 meV more in the first or 8 meV in the second (16 after its first step), and that gain is counted. One that runs out of steps may have up to 50 meV left. The size correction (after Kumagai and Oba) uses a static permittivity of 46 to 157 by axis. Of the structures in PBEsol, 96 began from random places, at charges of +5, +4, +3, +2, +1, 0, −1 and −3, and six of these came to no usable end. Where PBEsol left other forms near the best there, the lowest few were relaxed in r²SCAN too. Last, twelve in PBEsol began from the best structure of a nearby charge. That stage, with its finds carried to nearby charges, lowered the first supercell's own state by 0.14 eV at +5, 0.21 eV at +4, 0.23 eV at +2 and 0.12 eV at +1. Since the first supercell's size can decide between close structures, three more of them, at charges of +3 and −3, were relaxed in r²SCAN in a larger one too. For the charge −3 such a structure lies 0.19 eV (5% of HSE06's gap) below the earlier choice there, and about level with it in the first supercell. It takes that one's place in both cells. A structure that was replaced didn't go on to the hybrids, in which it could be the lower.", "Only its likeliest places and some random ones were calculated, so a lower one may have been missed.", "A guest that takes a host atom's site, and leaves that atom between the others, can count as this defect too, but the search often misses such forms. The values aren't compared with those of the two as separate defects, which may cost less.", "Every value leaves out spin–orbit coupling, which in r²SCAN narrows the host's gap by 0.29 eV (9%).", "The host was relaxed with its symmetry kept. On a coarser k-mesh that both codes took, VASP's gap with the supercell's PAW files differs from our DFT code's in HSE06 by +0.016 eV (+0.4%), and in DD-RSH-CAM by +0.048 eV (+1.1%). The conduction-band bottom is set by our DFT code's gap, so depths below it from VASP's cells would change by as much against VASP's own.", "DD-RSH-CAM's share of exact exchange comes from the electronic permittivity in r²SCAN, and wasn't made self-consistent. Fitted to the screening in the random-phase approximation on r²SCAN's bands, its inverse range is 1.36 Å⁻¹.", "The search can still miss a lower structure. In 91 settled defects of a random sample, twelve further random starting structures at each charge that they held lowered the least energy at some Fermi level by over 0.1 eV in 11, in r²SCAN's first supercell. The median of those falls was 0.4 eV (17% of the gap), and the largest 1.9 eV. Counting unstable charges too, 27 of 424 states fell by over 0.1 eV. This record's values include no such further random structures.", "At a charge of +5, +4, +2 and +1, the stage with random starts replaced the search's earlier state, for a gain of under 0.5 eV. That earlier state didn't go on to any larger supercell or hybrid, where it could be the lower. ", "To scale any error here, 0.1 eV is 2.6% of this crystal's gap in HSE06. The tests and other runs of ours that the methods' notes cite mostly used earlier builds of the programs."], "on r²SCAN": ["Aligned by the mean electrostatic potential, HSE06's valence-band top lies 0.45 eV below r²SCAN's, and its conduction-band bottom 0.14 eV above r²SCAN's, whose gap is 3.27 eV with the supercell's settings. Unless it is said below, a deep level stays put while those edges move, so its depth changes by that edge's shift.", "With r²SCAN, VASP also relaxed the states that are stable or nearly so in a larger supercell, of 160 atoms whose images lie 14.4 Å apart, and corrected them likewise. That changed their energies by +0.03 eV at +5, +0.26 eV at +4, +0.38 eV at +3, +0.12 eV at +2, +0.13 eV at +1, +0.02 eV at 0, +0.04 eV at −1, +0.05 eV at −2 and +0.10 eV at −3. The results include those changes, while the structures and the relaxation that follows a capture are the first cell's. Any other charge takes the change of the nearest one that was repeated, or of that one's earlier structure where the larger cell chose another. Counting from the valence-band top, and with the structures that the larger cell chose, the first cell alone gave (+5/+3) at 1.83 eV; (+3/−1) at 2.66 eV; (−1/−3) at 2.80 eV. A still larger cell might move (+5/+3) and the formation energy by up to as much again, either way.", "The level (+5/+3) takes more than one electron at once (negative U), and there the charge +4 lies 0.36 eV higher. The level (+3/−1) takes more than one electron at once (negative U), and there the charge +2 lies 0.06 eV higher, +1 lies 0.02 eV higher and 0 lies 0.30 eV higher. The level (−1/−3) takes more than one electron at once (negative U), and there the charge −2 lies 0.95 eV higher.", "At a charge of −3, it has 2 Pb at 2.54 Å, 4 Zr at 2.78 Å and 4 O at 2.81 to 2.85 Å, and 2 O atoms have moved 1.2 Å away from it. At a charge of −1, it has 1 O at 1.77 Å. At a charge of +3, it has 3 O at 1.58 to 1.61 Å, and one Pb atom has moved 0.9 Å away from it. At a charge of +5, it has 4 O at 1.53 to 1.56 Å, and 2 O atoms have moved 0.9 to 1.1 Å towards it.", "At a charge of +1 it or the atoms near it can rearrange, but the best such structure that was found misses being stable by 0.02 eV where it comes nearest: it has 2 O at 1.65 Å, and 2 Pb atoms have moved 0.7 to 0.8 Å away from it.", "These energies put the crystal 34 meV per atom above its competing phases of other formulas, so it is taken as level with them, which narrows the chemical potentials' range or fixes them. From its element at 0 K, whatever else that would form, it costs 3.52 eV less.", "At a charge of +4 the defect can capture an electron from the conduction-band bottom, which frees 2.22 eV. The atoms then move, by 2.6 amu^½ Å in mass-weighted distance, and give 0.92 eV to phonons, so the emission peaks at 1.30 eV. Of that relaxation, 0.28 eV is the correction for the cell's size, mostly for the ions' polarisation beyond it. The motion and its forces are only those within the cell. By the forces that set off that motion, the phonons' mean energy is 64 meV, and so the Huang–Rhys factor is 14. That makes the band 0.57 eV wide at half its height in the cold, and 0.62 eV at 300 K. The two states' parabolas cross 0.46 eV up, which is the classical barrier to capture without light. Any error in HSE06's gap passes into these energies. This capture is at the level (+4/+3), 1.64 eV above the valence-band top and 2.22 eV below the conduction-band bottom. That isn't among the levels above, since the state at a charge of +4 misses being stable by 0.36 eV where it comes nearest. In that state, with one unpaired electron and 53% of the atoms' spin on one Pb, one P and one O, it has 3 O at 1.54 to 1.57 Å, and one Pb atom has moved 0.9 Å away from it. Stiff modes rule the phonons' mean energy, so the Huang–Rhys factor is a lower bound. In our tests of an earlier version of this method in GaN, emission peaks were 0.15 to 0.9 eV too low, or 4 to 26% of its gap.", "At a charge of +5, +1, −2 and −3 at least one starting structure didn't settle, or moved atoms too far out for this cell, and is left out. At a charge of +5 the correction for the cell's size is 1.2 eV. It takes the charge as a point, and hasn't been tested here at so high a charge, so what rests on that state is less sure than usual.", "O₂ is taken as no richer than at 1000 K and 1 bar, and all else is at 0 K. With the Fermi level less than 0.99 eV above the valence-band top its energy is below zero, so it would form until it had pushed the Fermi level back.", "In such a compound of Pb, HSE06's gap may be too wide as well as too narrow, and the levels' depths err with it. The edges' error also passes into the formation energies of charged states, and of those with a shallow or localised carrier.", "The chemical potentials rest on energies at 0 K in r²SCAN, by our DFT code, of the elements, the host and any competing phases, each relaxed within its symmetry and searched for lower magnetic states in small cells. Those phases were picked from lists of known and predicted crystals by earlier calculations and learned potentials' estimates, so one may have been missed. Unmeasured cells that seem to be only the host with a little of the guest weren't counted.", "Only the nearest neighbours are listed, so longer bonds may be left out."], "on HSE06": ["Our DFT code then relaxed the perfect cell and nine of the defect's structures in HSE06, on the same lattice. The perfect cell's atoms moved by up to 0.05 Å, which gained 0.08 eV, and the defect's structures were given the same moves beforehand. The valence-band top and the gap of 3.92 eV are HSE06's by our DFT code for the crystal's own cell, whose atoms were relaxed likewise, but on a k-mesh and with its symmetry kept. That widened the gap by 0.07 eV.", "At each structure's end our DFT code searched for a lower electronic state, with the net spin free. The atoms were held in that search, so it can miss a state that is lower only once they have moved. For the states that count it found none more than 0.03 eV lower.", "With r²SCAN, VASP also relaxed the states that are stable or nearly so in a larger supercell, of 160 atoms whose images lie 14.4 Å apart, and corrected them likewise. That changed their energies by +0.03 eV at +5, +0.26 eV at +4, +0.38 eV at +3, +0.12 eV at +2, +0.13 eV at +1, +0.02 eV at 0, +0.04 eV at −1, +0.05 eV at −2 and +0.10 eV at −3. HSE06 wasn't run in that cell, and its energies at those charges are given the same changes. A still larger cell might move a level by up to as much again, either way. Any other charge takes the change of the nearest one that was repeated, or of that one's earlier structure where the larger cell chose another.", "Its levels in HSE06 aren't settled, since not every run finished soundly.", "Counting from the valence-band top, the study from r²SCAN's energies, in HSE06's gap of 3.85 eV on r²SCAN's structure, has (+5/+3) at 2.00 eV; (+3/−1) at 2.58 eV; (−1/−3) at 2.83 eV.", "These further numbers aren't settled. A state at a charge of −3 isn't counted, since in the hybrid even the atoms far from the defect moved a long way. If it is counted, then by HSE06's own states, at +5, +4, +3, +2, +1, 0, −1, −2 and −3, (+5/+3) lies 1.75 eV below the conduction-band bottom, (+3/−1) lies 1.26 eV below the conduction-band bottom and (−1/−3) lies 1.17 eV below the conduction-band bottom."], "on DD-RSH-CAM": ["Our DFT code then relaxed the perfect cell and nine of the defect's structures in DD-RSH-CAM, on the same lattice. The perfect cell's atoms moved by up to 0.17 Å, which gained 0.35 eV, and the defect's structures were given the same moves beforehand. The valence-band top and the gap of 4.42 eV are DD-RSH-CAM's by our DFT code for the crystal's own cell, whose atoms were relaxed likewise, but on a k-mesh and with its symmetry kept. That widened the gap by 0.08 eV. DD-RSH-CAM's share of exact exchange falls from 100% at short range to 18% at long range, which is the inverse of the crystal's electronic permittivity, and is half way between at 0.4 Å. Where a band edge is made of d levels whose shell isn't full, DD-RSH-CAM's gap can be far too wide: by 1 to 3 eV in the monoxides from MnO to NiO (Liu et al., 2020, J. Phys.: Condens. Matter 32, 015502). In our tests it is 0.7 eV too wide in TiO₂, whose shell is empty, and in LiCoO₂, whose cobalt has no moment, it is 6.5 eV where HSE06 gives 4.2.", "At each structure's end our DFT code searched for a lower electronic state, with the net spin free. The atoms were held in that search, so it can miss a state that is lower only once they have moved. For the states that count it found none more than 0.03 eV lower.", "With r²SCAN, VASP also relaxed the states that are stable or nearly so in a larger supercell, of 160 atoms whose images lie 14.4 Å apart, and corrected them likewise. That changed their energies by +0.03 eV at +5, +0.26 eV at +4, +0.38 eV at +3, +0.12 eV at +2, +0.13 eV at +1, +0.02 eV at 0, +0.04 eV at −1, +0.05 eV at −2 and +0.10 eV at −3. DD-RSH-CAM wasn't run in that cell, and its energies at those charges are given the same changes. A still larger cell might move a level by up to as much again, either way. Any other charge takes the change of the nearest one that was repeated, or of that one's earlier structure where the larger cell chose another.", "Its levels in DD-RSH-CAM aren't settled, since the perfect crystal itself gains 0.27 eV in that hybrid, on r²SCAN's lattice, by the distortion that the defect sets off.", "Counting from the valence-band top, the study from r²SCAN's energies, in HSE06's gap of 3.9 eV, has (+5/+3) at 2.00 eV; (+3/−1) at 2.58 eV; (−1/−3) at 2.83 eV. That puts (+5/+3) 1.85 eV, (+3/−1) 1.27 eV and (−1/−3) 1.03 eV below HSE06's conduction-band bottom.", "These further numbers aren't settled. By DD-RSH-CAM's own states, at +5, +4, +3, +2, +1, 0, −1, −2 and −3, (+5/+3) lies 1.75 eV below the conduction-band bottom, (+3/+2) lies 1.41 eV below the conduction-band bottom, (+2/+1) lies 1.35 eV below the conduction-band bottom and (+1/−3) lies 1.31 eV below the conduction-band bottom."]}, "run_times": ["HSE06 single point, with a search for lower states, in our DFT code (80 atoms): 17 s on one H100.", "HSE06 relaxation, with a search for lower states, in our DFT code (80 atoms): 17 s on one H200.", "HSE06 band edges of the host in our DFT code (40 atoms): 43 s on 16 vCPUs (AMD EPYC).", "HSE06 relaxation of the host's own cell in our DFT code (40 atoms): 519 s on 8 vCPUs (Intel Xeon).", "HSE06 band edges of the host in our DFT code (40 atoms): 272 s on 8 vCPUs (Intel Xeon).", "HSE06 relaxation, with a search for lower states, in our DFT code, 9 runs (81 atoms): 706 to 5,651 s each on 8 vCPUs (AMD EPYC, Intel Xeon).", "DD-RSH-CAM single point, with a search for lower states, in our DFT code (80 atoms): 790 s on 8 vCPUs (AMD EPYC).", "DD-RSH-CAM relaxation, with a search for lower states, in our DFT code, 11 runs (80 to 81 atoms): 965 to 9,506 s each on 8 vCPUs (AMD EPYC, Intel Xeon).", "DD-RSH-CAM band edges of the host in our DFT code (40 atoms): 105 s on 16 vCPUs (AMD EPYC).", "DD-RSH-CAM relaxation of the host's own cell in our DFT code (40 atoms): 431 s on 8 vCPUs (AMD EPYC).", "DD-RSH-CAM band edges of the host in our DFT code (40 atoms): 444 s on 8 vCPUs (Intel Xeon).", "r²SCAN single point, with a search for lower states, in our DFT code, 5 runs (80 to 81 atoms): 72 to 212 s each on 8 vCPUs (AMD EPYC, Intel Xeon).", "r²SCAN single point of a reference in our DFT code (4 atoms): 3 s on 8 vCPUs (AMD EPYC)."]}